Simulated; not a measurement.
{"formula": "MnTiTaO6", "space_group": "P4_2nm", "property": "effective masses", "method": {"name": "r²SCAN+U without spin–orbit coupling or phonons, as the bare bands' conductivity masses, averaged over each edge's carriers at 300 K", "program": "The DFT code and BoltzTraP2 26.3.1"}, "notes": ["A carrier's mass is the harmonic mean over directions.", "The distance to the next band is the least at one k-point, among the states within 0.1 eV of the edge.", "The masses are averaged over magnetic domains.", "The moments are held in their order, which a real crystal may have lost at 300 K. Another order, even of nearly the same energy, can halve or double a heavy mass.", "These masses can depend strongly on the U, and with the same U two codes differed by a quarter in one of our tests. Real carriers in such a crystal may hop as small polarons, which are left out.", "The remaining notes are on the crystal's structure and ground state.", "In our tests on oxides, the gap in r²SCAN with a U missed measured ones by 0.5 eV on average, and was about as often too wide as too narrow.", "r²SCAN+U can choose the wrong magnetic order, or give one to a crystal that really has none."], "caution": "Some of these results are doubtful; see the notes after them.", "structure": {"cell": {"a": 4.7, "c": 8.914}, "sites": [["Mn", "2a", 0, 0, 0], ["Ti", "2a", 0, 0, 0.3334], ["Ta", "2a", 0, 0, 0.6651], ["O", "4c", 0.1872, 0.1872, 0.4961], ["O", "4c", 0.1947, 0.1947, 0.1652], ["O", "4c", 0.1962, 0.1962, 0.8322]], "relaxed_in": "r²SCAN+U (U = 1.7 eV on Mn and 1.4 eV on Ti)", "starting_structure": "a calculated one from the Alexandria database"}, "values": {"electron_mass_mₑ": 15, "electron_masses_by_direction_mₑ": {"in the ab plane": 15, "along c": 16}, "electron_density_of_states_mass_mₑ": 13, "effective_density_of_conduction_states_at_300_K_per_cm3": 1.1e+21, "distance_to_the_next_conduction_band_of_its_spin_eV": 0.0, "hole_mass_mₑ": 3.4, "hole_masses_by_direction_mₑ": {"in the ab plane": 2.8, "along c": 6.7}, "hole_density_of_states_mass_mₑ": 5.6, "effective_density_of_valence_states_at_300_K_per_cm3": 3.3e+20, "distance_to_the_next_valence_band_of_its_spin_eV": 0.0}, "ground_state": {"method": "r²SCAN+U", "program": "dft", "energy_above_hull_meV_per_atom": 15, "magnetic_order": "antiferromagnetic"}, "notes_on_the_results": {"notes": ["The gap of these bands, 1.22 eV, is well under HSE06's, 2.65, but HSE06 can overstate the gaps of such compounds, so either may be the nearer.", "The magnetic cell is twice as large as the crystal's primitive cell. That folds the bands, so the next band can be the same one, brought from another wavevector."], "on_the_method": {"known_error": "We have no test on magnets or on bands as narrow as its electrons' and holes', whose masses depend strongly on the functional and the U, and whose real carriers often hop as small polarons."}}, "run_times": {"this_property": ["r²SCAN+U single point with band energies, 6 runs (36 atoms, 96 k-points, spin-polarised): from 57 s (bands at 12 k-points) to 5.8 min (bands at 285 k-points) on 16 vCPUs (AMD EPYC), summing to 23 min.", "BoltzTraP2, band interpolation and Boltzmann transport (36 atoms, 8 bands, 560 irreducible k-points): 23 s on 4 vCPUs (AMD EPYC).", "Together these used 6.1 vCPU-hours."]}}